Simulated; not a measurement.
{"formula": "RbCu2TaSe4", "space_group": "Ama2", "property": "band gap under pressure", "method": {"name": "r²SCAN+rVV10, from cells of slightly less and more volume with the shape and atoms relaxed, at 0 K", "program": "dft", "known_error": "In our tests of r²SCAN on nine mostly stiff crystals without moments, the gap's dE/d ln V was on average 1.0 eV from the measured one and its dE/dP 7 meV per GPa, though a soft crystal's error per GPa can be many times that."}, "notes": ["The slopes leave out spin–orbit coupling, which can change them.", "The remaining notes are on the crystal's structure and ground state.", "r²SCAN+rVV10 puts Cu's and Ag's filled d levels too high, so such a compound's gap is typically 0.6 to 1.1 eV too narrow, and can close."], "caution": "Some of these results are doubtful; see the notes after them.", "structure": {"cell": {"a": 7.672, "b": 19.143, "c": 5.663}, "sites": [["Rb", "4b", 0.25, 0.1829, 0], ["Cu", "4a", 0, 0, 0.2634], ["Cu", "4b", 0.25, 0.3944, 0.247], ["Ta", "4b", 0.25, 0.392, 0.7472], ["Se", "4b", 0.25, 0.291, 0.4957], ["Se", "4b", 0.25, 0.4971, 0.4994], ["Se", "8c", 0.0067, 0.1062, 0.4959]], "relaxed_in": "r²SCAN+rVV10", "starting_structure": "a measured one from the Crystallography Open Database"}, "values": {"gap_slope_with_pressure_meV_per_GPa": -27.6, "gap_slope_with_log_volume_eV": 0.69, "least_direct_gap_slope_with_log_volume_eV": null, "hydrostatic_bulk_modulus_GPa": 25.1}, "ground_state": {"method": "r²SCAN+rVV10", "program": "dft", "energy_above_hull_meV_per_atom": 0, "band_gap_eV": 1.91, "band_gap_with_spin_orbit_eV": 1.89, "magnetic_order": "none"}, "notes_on_the_results": {"notes": ["With 2% less and more volume (steps of 0.02 in ln V), and the shape and atoms relaxed, the pressure changes by +0.54 and −0.47 GPa, which is a bulk modulus of 25.1 GPa. Each 1% of volume changes a by 0.36%, b by 0.48% and c by 0.15%.", "The r²SCAN+rVV10 gap changes by −14 meV when squeezed and by +14 meV when stretched, so dE/d ln V is 0.69 eV and dE/dP is −27.6 meV per GPa.", "The least direct gap changes by −20 meV when squeezed and by +9 meV when stretched. Those make no single slope. The squeezed side alone gives a dE/d ln V of 1.00 eV and the stretched side 0.44, and neither counts as a result.", "A slope of under 1 eV in the volume is within the method's error, so even its sign is unsure."]}, "run_times": {"this_property": ["r²SCAN+rVV10 relaxation in a fixed cell, 6 runs (16 atoms, 120 k-points): from 18 s (3 steps) to 46 s (5 steps) on 16 vCPUs (AMD EPYC), summing to 3.0 min.", "r²SCAN+rVV10 single point with band energies, 3 runs (16 atoms, 24 k-points, bands at 19 k-points): 11 to 15 s each on 16 vCPUs (AMD EPYC), summing to 38 s.", "Together these used 58 vCPU-minutes."]}}